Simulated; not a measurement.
{"formula": "Zr3TiO8", "space_group": "I-42m", "property": "point defect", "of": {"defect": "interstitial Ti"}, "method": {"name": "HSE06 supercell at one k-point, with the atoms held where r²SCAN left them after a search in PBEsol, and corrected for its size", "program": "VASP 6.6.1, with our DFT code for the band gap and the permittivities, and pydefect 0.10.1 for the correction", "known_error": "This sort of defect wasn't checked systematically, but donors' levels deeper than 0.1 eV were 0.3 eV from measured ones on average, and anion vacancies' 0.5 eV."}, "notes": ["Charges from +5 to 0 were calculated, in a supercell of 60 atoms whose images lie 9.5 Å apart. There, at one mean-value k-point, away from Γ, VASP relaxed 15 defect structures with PBEsol, and then, with r²SCAN, the best at each charge that the defect held. A relaxation stops, often at its first step in the second functional, once it is predicted to gain under 4 meV more in the first or 8 meV in the second, and that gain is counted. One that runs out of steps may have up to 50 meV left. The size correction (after Kumagai and Oba) uses a static permittivity of 18 to 49 by axis.", "VASP then ran HSE06 on six of the defect's structures and on the perfect cell, with the atoms held. Those are the states that were stable in r²SCAN or might become so, and the hybrid hasn't tested any other charge. The valence-band top is the perfect cell's highest level, moved by r²SCAN's step from its k-point to the true top, and the gap of 5.1 eV is HSE06's by our DFT code.", "Each charge's spin was chosen in PBEsol, at a k-point that splits degenerate levels, so a higher one may be the true one. Only its likeliest places were calculated, so a lower one may have been missed. Only the nearest neighbours are listed, so longer bonds may be left out.", "In such a compound of Ti, HSE06's gap may be too wide as well as too narrow, and the levels' depths err with it.", "The remaining notes are on the crystal's structure and ground state.", "In a wide-gap oxide of Ti, V, Nb, Ta, Mo or W, the gap in r²SCAN is typically 0 to 15% below the measured edge of absorption, by our tests."], "values": {"host_band_gap_eV": 5.13, "stable_charges": [5, 4, 3, 2, 1, 0], "further_charges_may_be_stable": true, "transition_levels": [{"charges": "+5/+4", "above_valence_band_eV": 0.84, "below_conduction_band_eV": 4.29}, {"charges": "+4/+3", "above_valence_band_eV": 3.21, "below_conduction_band_eV": 1.92}, {"charges": "+3/+2", "above_valence_band_eV": 3.5, "below_conduction_band_eV": 1.63}, {"charges": "+2/+1", "above_valence_band_eV": 3.93, "below_conduction_band_eV": 1.2}, {"charges": "+1/0", "above_valence_band_eV": 4.18, "below_conduction_band_eV": 0.95}]}, "structure": {"cell": {"a": 5.041, "c": 10.462}, "sites": [["Zr", "2a", 0, 0, 0], ["Zr", "4d", 0, 0.5, 0.25], ["Ti", "2b", 0, 0, 0.5], ["O", "8i", 0.2073, 0.2073, 0.1572], ["O", "8i", 0.2222, 0.2222, 0.4085]], "relaxed_in": "r²SCAN", "starting_structure": "a calculated one from the Materials Project"}, "ground_state": {"method": "r²SCAN", "program": "our DFT code", "energy_above_hull_meV_per_atom": 22, "magnetic_order": "none"}, "notes_on_the_results": {"notes": ["As the Fermi level rises through the gap, the defect's charge goes from +5 to +4, then +3, then +2, then +1, then 0. (+5/+4) lies 0.84 eV above the valence-band top and 4.29 eV below the conduction-band bottom. (+4/+3) lies 3.21 eV above the valence-band top and 1.92 eV below the conduction-band bottom. (+3/+2) lies 3.50 eV above the valence-band top and 1.63 eV below the conduction-band bottom. (+2/+1) lies 3.93 eV above the valence-band top and 1.20 eV below the conduction-band bottom. (+1/0) lies 4.18 eV above the valence-band top and 0.95 eV below the conduction-band bottom. No negative state was found to be stable in the gap.", "Counting from the valence-band top, the study from r²SCAN's energies, in the same gap, has (+5/+4) at 0.93 eV; (+4/+3) at 3.28 eV; (+3/+2) at 3.35 eV; (+2/+1) at 3.74 eV; (+1/0) at 4.00 eV.", "At a charge of +4, it has 6 O at 1.80 to 2.08 Å, and one Ti atom has moved 1.3 Å away from it. At a charge of +3, with one unpaired electron and 93% of the atoms' spin on two Ti, it has 6 O at 1.90 to 2.00 Å. At a charge of +5, with one unpaired electron and 81% of the atoms' spin on two O, it has 6 O at 1.80 to 2.07 Å, and one Ti atom has moved 1.4 Å away from it. At a charge of +2, it has 8 O at 2.04 to 2.32 Å. At a charge of +1, with one unpaired electron and 55% of the atoms' spin on one Ti, it has 8 O at 2.09 to 2.34 Å.", "Where Ti has a partly filled d or f shell, its levels are less sure, since its structures and spins are r²SCAN's, and a hybrid too can misplace such a shell. No run was made at a negative charge, since the search stops where PBEsol shows no level of the defect's own for more electrons, so such a state isn't ruled out. At a charge of +5 the correction for the cell's size is 1.9 eV. It takes the charge as a point, and hasn't been tested here at so high a charge, so what rests on that state is less sure than usual."]}, "run_times": {"this_property": ["Our DFT code, r²SCAN single point (12 atoms, 75 k-points): 4 s on 4 vCPUs (AMD EPYC 9R45).", "Our DFT code, HSE06 single point with band energies (12 atoms, 75 k-points, bands at 6 k-points): 58 s on 16 vCPUs (AMD EPYC).", "Our DFT code, r²SCAN single point with band energies (12 atoms, 147 k-points, bands at 4 k-points): 7 s on 4 vCPUs (AMD EPYC).", "Our DFT code, r²SCAN DFPT Γ-point phonons, permittivity and Born charges with their ground state (12 atoms, 75 k-points, further k-points of its own for the field's response): 16 s on 16 vCPUs (Intel Xeon).", "pydefect, finite-size charge corrections, 23 runs: 2 to 3 s each on 4 vCPUs, summing to 56 s.", "Its runs, timed or not, include those on the perfect crystal, and the semilocal search for the defect's structures."]}}